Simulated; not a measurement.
{"formula": "Sr2Au2Sn3", "space_group": "Cmcm", "property": "orbital make-up of the electronic states", "method": {"name": "r²SCAN, with Löwdin's projections of the states", "program": "our DFT code", "known_error": "In our tests on 61 crystals, our DFT code and VASP agreed within 0.05 eV on a centre and 1 point on a share nine times in ten, but another choice of orbitals often changes a share by 10 to 60% of itself, and typically moves a centre by 0.1 eV, or by 0.3 for an early metal's d and 0.7 for a metal's p."}, "notes": ["Our DFT code projects the states on free atoms' orbitals, made orthogonal by Löwdin's method, and our own script averages over energy, so counts and shares are approximate.", "A shell's centre is the mean energy of the middle 80% of its filled states, over all its element's atoms, and its marks are the means around their 10% and 90% points. Its count includes its share of the bonds, so a formally empty shell has one too.", "Energies are from the Fermi level, and states are counted down to −12 eV, or −17 for Sn 5s and Sn 5p. A shell may have gaps between its marks, so its centre is a mean and needn't be a level. Weight in a distant band can pull a mark far out, and the centre too.", "Densities of states are of both spins, and are converged to about 5%, except beside narrow peaks and in dips. Those at the Fermi level are averaged over about 0.1 eV, so beside a steep edge they take in its tail.", "The rest of the states lies in shells that aren't named, such as most elements' outer s, or in no orbital, as between the atoms. Most metals' empty p shells aren't projected on, so their neighbours' counts and shares take in part of that weight.", "The empty d shell of Sr is projected on for the shares, and not for the counts.", "The d shell of Sr is wide enough to take in part of the neighbours' states, so its weight at the Fermi level can be too high.", "These states are calculated without spin–orbit coupling, which would split Au 5d and Sn 5p.", "The remaining notes are on the crystal's structure and ground state.", "r²SCAN puts grey tin, the reference for Sn, about 0.1 eV per atom too far below white tin, the metal (against the real difference in Mehl et al., arXiv:2010.07168). So a metal's formation energy can be about 0.1 eV too high for each Sn atom, as our fit to measured intermetallics also finds, with a wide scatter. That changes its energy above the hull only where elemental Sn is a competing phase."], "structure": {"cell": {"a": 4.839, "b": 20.96, "c": 7.508}, "sites": [["Sr", "4c", 0, 0.0573, 0.25], ["Sr", "4c", 0, 0.8374, 0.25], ["Au", "8f", 0, 0.3115, 0.5585], ["Sn", "4c", 0, 0.2266, 0.25], ["Sn", "8f", 0, 0.4364, 0.064]], "relaxed_in": "r²SCAN", "starting_structure": "a calculated one from the Alexandria database"}, "values": {"filled_shells": {"Au 5d": {"electrons_per_atom": 9.7, "centre_eV": -4.51, "lower_mark_eV": -5.5, "upper_mark_eV": -3.3}, "Sn 5s": {"electrons_per_atom": 1.6, "centre_eV": -7.37, "lower_mark_eV": -9.4, "upper_mark_eV": -2.5}, "Sn 5p": {"electrons_per_atom": 3.3, "centre_eV": -2.43, "lower_mark_eV": -5.9, "upper_mark_eV": -0.5}}, "states_at_the_fermi_level_per_eV_per_atom": 0.34, "mean_states_per_eV_per_atom_in_ranges_from_the_fermi_level": {"−1.5 to 0 eV": 0.5, "−0.3 to 0 eV": 0.34, "0 to 0.3 eV": 0.33, "0 to 1.5 eV": 0.3}, "shares_at_the_fermi_level_percent": {"Sn 5p": 51, "Sr 4d": 29, "Au 5d": 8, "Sn 5s": 4, "the rest": 9}, "states_at_the_fermi_level_per_eV_per_atom_of_its_element": {"Sr 4d": 0.34, "Au 5d": 0.094, "Sn 5s": 0.03, "Sn 5p": 0.41}}, "ground_state": {"method": "r²SCAN", "program": "our DFT code", "energy_above_hull_meV_per_atom": 76, "magnetic_order": "none"}, "notes_on_the_results": {"notes": ["Within 1.5 eV of the Fermi level the density of states, per eV and atom and averaged over about 0.1 eV, is highest (0.69) at −0.85 eV. Within 1.5 eV of the Fermi level it is lowest (0.19) at +0.60 eV."]}, "run_times": {"this_property": ["Our DFT code, r²SCAN single point with density of states, 2 runs (14 atoms, 320 k-points, 1,764-point k-mesh for the density of states): 60 to 99 s each on 16 vCPUs (AMD EPYC).", "Of these, the runs added for the analysis of the shells (methods run: r²SCAN) used 26 vCPU-minutes.", "Of these, the runs added for the analysis of the Fermi level (methods run: r²SCAN) used 16 vCPU-minutes.", "A calculation may also rest on runs that weren't added for it."]}}